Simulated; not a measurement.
{"formula": "Ce6Mg23As", "space_group": "Fm-3m", "property": "magnetic moments under pressure", "method": {"name": "r²SCAN, from cells of slightly less and more volume with the shape and atoms relaxed, at 0 K", "program": "dft", "known_error": "In our tests of r²SCAN on three strongly magnetic metals, the net moment's fall with pressure was within 12% of the measured one in two of them, but three times too small in YFe₂, and in 29 crystals whose d ln m/d ln V was 1 or more, another meta-GGA found no magnetic order in half, and typically differed by a factor of two in the rest."}, "notes": ["The remaining notes are on the crystal's structure and ground state.", "r²SCAN leaves the 4f electron of trivalent Ce at the Fermi level, which can make an insulator a metal. A partly filled 4f shell has several states in r²SCAN, and a calculation can end in one that is up to 0.1 eV per atom above the lowest.", "r²SCAN can give a metal moments that are too large, or that the real one lacks, and can choose the wrong order."], "caution": "Some of these results are doubtful; see the notes after them.", "structure": {"cell": {"a": 14.567}, "sites": [["Ce", "24e", 0.295, 0, 0], ["Mg", "4a", 0, 0, 0], ["Mg", "24d", 0, 0.25, 0.25], ["Mg", "32f", 0.1221, 0.1221, 0.1221], ["Mg", "32f", 0.3281, 0.3281, 0.3281], ["As", "4b", 0.5, 0.5, 0.5]], "relaxed_in": "r²SCAN", "starting_structure": "a measured one from the Crystallography Open Database"}, "values": {"log_moment_slope_with_log_volume": 0.14, "hydrostatic_bulk_modulus_GPa": 39.8}, "ground_state": {"method": "r²SCAN", "program": "dft", "energy_above_hull_meV_per_atom": 0, "magnetic_order": "ferromagnetic", "kind_of_order_is_decided_in_this_method": false}, "notes_on_the_results": {"notes": ["With 2% less and more volume (steps of 0.02 in ln V), and the shape and atoms relaxed, in the same magnetic order, the pressure changes by +0.82 and −0.77 GPa, which is a bulk modulus of 39.8 GPa.", "The integral of the spin density's size, which is 0.28 μB per atom, changes by −0.27% when squeezed and by +0.30% when stretched, so d ln m/d ln V is 0.14. The net moment changes by −0.022 and +0.021 μB per formula unit.", "Its elastic constants didn't settle whether the structure is mechanically stable, and these results are for it with its symmetry kept.", "The remaining notes are on the crystal's structure and ground state.", "The magnetic order is undecided, since the lowest states are too close to rank with confidence."]}, "run_times": {"this_property": ["r²SCAN relaxation in a fixed cell, 3 runs (30 atoms, 5×5×5 k-mesh, spin-polarised): from 2.8 min (2 steps) to 5.7 min (3 steps) on 16 vCPUs (Intel Xeon), summing to 12 min."]}}